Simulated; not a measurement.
{"formula": "C14H9Cu2N5S2", "space_group": "P2_1", "property": "spin–orbit splittings at the band edges", "method": {"name": "r²SCAN with spin–orbit coupling", "program": "dft", "known_error": "In our tests on 11 semiconductors with no atom heavier than tellurium, r²SCAN's split-off energies were typically 5% under the measured ones (in Carrier and Wei, arXiv:cond-mat/0403409), while its gaps are usually too narrow, and its spin splittings have had only one test against measurement (Sakano et al., arXiv:1205.3005)."}, "notes": ["The bands, and so the gap, were made self-consistent with spin–orbit coupling, with no atom moved.", "Coordinates of k are in the reciprocal axes of the conventional cell.", "The remaining notes are on the crystal's structure and ground state.", "r²SCAN+rVV10 puts Cu's and Ag's filled d levels too high, so such a compound's gap is typically 0.6 to 1.1 eV too narrow, and can close."], "caution": "Some of these results are doubtful; see the notes after them.", "structure": {"cell": {"a": 5.855, "b": 13.924, "c": 8.477, "beta": 94.64}, "sites": [["Cu", "2a", 0.0164, 0, 0.1201], ["Cu", "2a", 0.3069, 0.737, 0.9309], ["C", "2a", 0.0067, 0.7792, 0.6485], ["C", "2a", 0.0274, 0.2736, 0.5174], ["C", "2a", 0.1252, 0.0248, 0.457], ["C", "2a", 0.1512, 0.3286, 0.2669], ["C", "2a", 0.2083, 0.1794, 0.9544], ["C", "2a", 0.2127, 0.3156, 0.604], ["C", "2a", 0.2475, 0.0511, 0.5968], ["C", "2a", 0.2827, 0.692, 0.5691], ["C", "2a", 0.336, 0.3713, 0.3523], ["C", "2a", 0.3663, 0.3653, 0.5181], ["C", "2a", 0.388, 0.0985, 0.3085], ["C", "2a", 0.4434, 0.1063, 0.5908], ["C", "2a", 0.4769, 0.4347, 0.9476], ["C", "2a", 0.4836, 0.6318, 0.5567], ["N", "2a", 0.15, 0.7188, 0.437], ["N", "2a", 0.1942, 0.0476, 0.314], ["N", "2a", 0.2026, 0.7284, 0.6997], ["N", "2a", 0.2883, 0.4569, 0.9069], ["N", "2a", 0.4, 0.2047, 0.9716], ["H", "2a", -0.0328, 0.9843, 0.4571], ["H", "2a", 0.1352, 0.3323, 0.1391], ["H", "2a", 0.1632, 0.6954, 0.3244], ["H", "2a", 0.1873, 0.0295, 0.709], ["H", "2a", 0.2364, 0.3103, 0.7314], ["H", "2a", 0.4625, 0.4086, 0.2887], ["H", "2a", 0.4429, 0.1135, 0.1926], ["H", "2a", 0.5137, 0.3993, 0.5807], ["H", "2a", 0.4661, 0.6296, 0.2993], ["S", "2a", 0.056, 0.6393, 0.0611], ["S", "2a", 0.2603, 0.903, 0.9908]], "relaxed_in": "r²SCAN+rVV10", "starting_structure": "a measured one from the Crystallography Open Database"}, "values": {"r²SCAN_gap_without_the_coupling_eV": 1.3, "r²SCAN_gap_with_the_coupling_eV": 1.29, "valence_top_at": "near k = (0.5, 0, −0.04)", "conduction_bottom_at": "Γ", "valence_spin_splitting_meV": 4, "valence_spin_splitting_coefficient_α_eV_Å": 0.09, "conduction_spin_splitting_meV": 0, "conduction_spin_splitting_coefficient_α_eV_Å": "under 0.05"}, "ground_state": {"method": "r²SCAN+rVV10", "program": "dft", "energy_above_hull_meV_per_atom": 214, "magnetic_order": "none"}, "notes_on_the_results": {"notes": ["r²SCAN's gap with the coupling, 1.29 eV, is well under HSE06's with spin–orbit coupling, 2.36, which can make the spin splittings many times too large.", "Without the coupling, neither edge is a threefold level that lies clear of the other bands, so no split-off energy is given.", "Spins at the valence edge: the band's two branches lie 4.1 meV apart. The edge lies 0.031 Å⁻¹ from the zone-boundary point k = (0.5, 0, 0), where time reversal makes them meet, and 1.0 meV higher than the band there. Near that point they part by 2αk, with a linear coefficient α of 0.09 eV Å roughly along [1 0 −1] and next to nothing across it. The spins keep mostly to one axis, roughly along [2 0 1]. Their component along it makes up 99% of their squared length, with each direction of k weighted by its splitting squared. Rashba's pattern makes up 44% of the spins' squared length, with the same weights.", "Spins at the conduction edge: the band's two branches lie within 1 meV of each other. Near Γ they have no splitting that is linear in k, or one with a coefficient under 0.05 eV Å.", "The remaining notes are on the crystal's structure and ground state.", "Its volume ends 5% smaller than in the measured structure from which it began. The calculation leaves out thermal and zero-point expansion."]}, "run_times": {"this_property": ["r²SCAN single point, 2 runs (64 atoms): 19 s (18 k-points) and 30 s (60 k-points) on 16 vCPUs (AMD EPYC).", "r²SCAN single point with band energies, 2 runs (64 atoms, 18 k-points): 43 s (bands at 35 k-points) and 45 s (bands at 47 k-points) on 16 vCPUs (AMD EPYC).", "r²SCAN+SOC single point with band energies (64 atoms, 18 k-points, with a search for the band edges over many further k-points): 4.8 min on 16 vCPUs (AMD EPYC).", "Together these used 1.9 vCPU-hours."]}}